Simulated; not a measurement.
{"material": "Fm-3m ZrN(100) on Fd-3m LuIr₂(100)", "family": "joints between two conductors", "design": {"substrate": "LuIr2", "film": "ZrN", "fit": 1}, "method": "One abrupt interface between two stoichiometric slabs in vacuum, at 0 K, with the film strained to the substrate. Indices are on the axes of each space group's standard setting. Each crystal was relaxed beforehand in r²SCAN+rVV10 in VASP. The learned potential PET-MAD ranked its faces and endings, and with D3 chose the arrangement, and but for magnetic metals and some other magnets set the film's thinning and inner displacements and each slab's far face, which DFT holds as they are. r²SCAN+rVV10 in our DFT code (PAW, 480 eV, dipole correction) relaxed up to 6 Å on each side of the interface, and the same atoms of each slab alone, for up to three pairs of endings. The values are those of the pair with the highest work of separation less the cost of its two cuts, which is the potential's less what the bare slabs gain in DFT.", "check_against_measurements": {"summary": "The works were compared with published values for 30 pairs. The 6 pairs of solid elements, whose values rest on estimated surface energies, were 0.27 J/m² off (root mean square), but the 24 of a metal on a carbide, nitride or boride, mostly measured as liquid drops and then raised by 28% (the median by which the solid metals' calculated surface energies exceed their liquids' measured surface tensions), were 1.3 J/m² too high on average, and their differences hardly beat predicting none (1.15 against 1.26 J/m²). The work functions of 41 faces, nearly all of elements, were 0.31 eV off, and 0.11 eV too low on average. Works between other compounds, and the distance, are unchecked. About a fifth of the library was added after this comparison: most of its magnets, ordered alloys and semimetals, every crystal of over 24 atoms, and those with Pr, Nd or a noble gas.", "properties": {"work of separation": {"bar": "missed, with an error in a change of 1.18 J/m², against a bar of 0.45 and 1.44 for predicting no change", "least_change_taken_as_resolved": "1.45 J/m²"}, "contact potential": {"bar": "missed, with an error in a change of 0.41 eV, against a bar of 0.30 and 0.82 for predicting no change", "least_change_taken_as_resolved": "0.45 eV"}}}, "known_limit": "Where our DFT code holds a lanthanide's 4f shell in the core, it uses pslibrary's PAW files with an added f projector. That projector was set by agreement with VASP, so a repeat in VASP isn't wholly independent.", "warnings": ["The 4f electrons of Lu are held in the core, as for a trivalent atom, by pslibrary's PAW files with an added f projector that was set by agreement with VASP.", "Nothing tests how far the two crystals would react in time, or whether this interface could be grown. Other faces, endings or oxygen contents can give very different values."], "substrate": {"formula": "LuIr2", "space_group": "Fd-3m", "lattice_lengths_A": [7.431, 7.431, 7.431], "face": "(100)", "cells_in_the_ending": 1, "outer_planes_before_relaxing": "Ir₂, Lu at 0.9 Å, Ir₂ at 1.9 Å, Lu at 2.8 Å", "on_the_relaxed_bare_face": "each element's outermost atom lies at a depth of 0.0 Å for Ir and 0.7 Å for Lu", "bare_work_function_eV": 4.91}, "film": {"formula": "ZrN", "space_group": "Fm-3m", "lattice_lengths_A": [4.58, 4.58, 4.58], "face": "(100)", "cells_in_the_ending": 1, "outer_planes_before_relaxing": "ZrN, ZrN at 2.3 Å", "on_the_relaxed_bare_face": "each element's outermost atom lies at a depth of 0.0 Å for N and 0.1 Å for Zr", "note": "The lattice lengths are the unstrained crystal's, and the bare levels the strained film's.", "bare_work_function_eV": 2.15}, "fit": "5 cells of ZrN(100) on 2 of LuIr₂(100), with [031] along [001], in 55.2 Å² and 102 atoms; the film is strained by +2.6% and +2.6% in the plane and −0.7% along its normal", "values": {"work_of_separation_J_per_m2": 2.83, "shortest_distance_across_A": 2.06, "contact_potential_eV": -2.76}, "standard_errors": {}, "definitions": {"work_of_separation_J_per_m2": "The energy to part the interface into two relaxed slabs, with the film still strained.", "shortest_distance_across_A": "The shortest distance between an atom of the substrate and one of the film.", "contact_potential_eV": "The film's work function less the substrate's, on the bare faces that join."}, "search": ["the learned potential PET-MAD, with D3's dispersion, relaxed 30 placings of 3 pairs of endings, and has a work of separation of 2.96 J/m² for this one", "LuIr₂ ends, before relaxing and in one cell of its face, in Ir₂, Lu at 0.9 Å, Ir₂ at 1.9 Å, Lu at 2.8 Å", "ZrN ends, before relaxing and in one cell of its face, in ZrN, ZrN at 2.3 Å"], "other_endings": ["in the same DFT with LuIr₂ ending in Ir, Lu at 0.9 Å, Ir₂ at 1.9 Å, Lu at 2.8 Å (the cut goes through a plane of Ir₂, and leaves it partly filled, with Ir), which ranks 0.25 J/m² behind: contact potential −1.93 eV and work of separation 2.78 J/m², with a bare work function of 4.08 eV for LuIr₂ and N–Ir nearest across (its joined cell's furthest atom, of Ir, moved 2.36 Å; less sure, for a rearranged joined cell)", "in the same DFT with LuIr₂ ending in Lu, Ir₂ at 0.9 Å, Lu at 1.9 Å, Ir₂ at 2.8 Å, which ranks 0.66 J/m² behind: contact potential −1.43 eV and work of separation 2.17 J/m², with a bare work function of 3.58 eV for LuIr₂ and N–Ir nearest across (its joined cell's furthest atom, of Ir, moved 0.91 Å)"], "bonding": "shortest distance across 2.06 Å (N–Ir, the film's atom first); contacts within 1.17 times their covalent radii and 0.7 Å of both atoms' shortest: N–Ir 5.4 per nm² at 2.06–2.10 Å, N–Lu 1.8 per nm² at 2.54 Å, Zr–Ir 5.4 per nm² at 2.57–2.71 Å, Zr–Lu 1.8 per nm² at 3.22 Å", "structure": {"cell_A": [[5.254, 5.254, 0.0], [-5.254, 5.254, 0.0], [0.0, 0.0, 38.4]], "symbols": "Lu Ir Ir Lu Ir Ir Lu Ir Ir Lu Ir Ir Lu Ir Ir Lu Ir Ir Lu Ir Ir Lu Ir Ir Lu Ir Ir Lu Ir Ir Lu Ir Ir Lu Ir Ir Lu Ir Ir Lu Ir Ir Zr N Zr N Zr N Zr N Zr N Zr N Zr N Zr N Zr N Zr N Zr N Zr N Zr N Zr N Zr N Zr N Zr N Zr N Zr N Zr N Zr N Zr N Zr N Zr N Zr N Zr N Zr N Zr N Zr N Zr N", "substrate_atoms": 42, "positions_from_the_learned_potential_A": [[-0.01, 2.62, 6.53], [-2.63, 6.47, 7.27], [2.63, 4.03, 7.27], [5.25, 5.25, 8.32], [1.32, 2.63, 9.09], [-1.34, 7.88, 9.11], [-2.63, 5.25, 10.09], [0.0, 3.93, 10.97], [0.0, 1.31, 10.96], [2.63, 2.63, 11.91], [-1.31, 5.25, 12.83], [-3.94, 5.25, 12.83], [-0.0, 2.56, 13.77], [-2.67, 6.59, 14.62], [2.55, 3.93, 14.69], [-5.08, 5.25, 15.68], [1.45, 2.38, 16.72], [-1.14, 7.84, 16.24], [-2.42, 5.31, 17.8], [0.41, 3.9, 18.54], [-0.15, 1.13, 18.55], [-0.01, 7.88, 6.53], [2.63, 6.47, 7.27], [-2.62, 4.03, 7.27], [-0.01, 5.25, 8.32], [1.32, 7.88, 9.09], [-1.34, 2.63, 9.11], [2.62, 5.25, 10.09], [0.0, 9.19, 10.97], [0.0, 6.56, 10.96], [2.63, 7.88, 11.91], [3.94, 5.25, 12.83], [1.31, 5.25, 12.83], [0.07, 7.9, 13.73], [2.67, 6.62, 14.73], [-2.56, 3.92, 14.67], [-0.03, 5.15, 15.49], [1.44, 8.26, 16.78], [-1.2, 2.72, 16.67], [2.71, 5.29, 17.19], [-0.82, 8.78, 18.58], [0.23, 6.35, 17.9], [1.83, 7.34, 31.69], [-1.32, 3.13, 31.87], [0.77, 9.44, 29.53], [1.83, 7.33, 29.56], [1.82, 7.34, 27.27], [-0.28, 6.28, 27.27], [0.77, 9.44, 24.99], [1.82, 7.34, 24.99], [1.82, 7.33, 22.75], [0.77, 9.44, 22.67], [0.86, 9.44, 20.43], [1.87, 7.35, 20.56], [-0.28, 1.03, 31.69], [1.83, 2.08, 31.87], [-1.33, 3.13, 29.53], [-0.28, 1.03, 29.56], [-0.28, 1.03, 27.27], [2.88, 5.23, 27.27], [-1.33, 3.13, 24.99], [-0.28, 1.03, 24.99], [-0.26, 1.03, 22.74], [-1.32, 3.13, 22.65], [-1.39, 3.06, 20.38], [-0.28, 1.01, 20.61], [0.77, 4.18, 31.69], [2.88, 5.23, 31.87], [-0.28, 6.28, 29.53], [0.78, 4.18, 29.56], [0.77, 4.18, 27.27], [-1.33, 3.13, 27.27], [-0.28, 6.28, 24.99], [0.77, 4.18, 24.99], [0.76, 4.18, 22.73], [-0.28, 6.29, 22.68], [-0.32, 6.29, 20.41], [0.78, 4.21, 20.58], [-1.33, 8.39, 31.69], [0.78, 9.44, 31.87], [2.88, 5.23, 29.53], [-1.33, 8.38, 29.56], [-1.33, 8.39, 27.27], [1.82, 2.08, 27.27], [2.88, 5.23, 24.99], [-1.33, 8.39, 24.99], [-1.34, 8.39, 22.74], [2.88, 5.23, 22.65], [2.86, 5.25, 20.4], [-1.37, 8.39, 20.56], [-2.38, 5.23, 31.69], [-0.27, 6.28, 31.87], [1.82, 2.08, 29.53], [-2.38, 5.23, 29.56], [-2.38, 5.23, 27.27], [0.77, 9.44, 27.27], [1.82, 2.08, 24.99], [-2.38, 5.23, 24.99], [-2.38, 5.24, 22.72], [1.82, 2.09, 22.63], [1.82, 2.13, 20.33], [-2.39, 5.23, 20.34]], "relaxed_positions_A": [[-0.01, 2.62, 6.53], [-2.63, 6.47, 7.27], [2.63, 4.03, 7.27], [5.25, 5.25, 8.32], [1.32, 2.63, 9.09], [-1.34, 7.88, 9.11], [-2.63, 5.25, 10.09], [0.0, 3.93, 10.97], [0.0, 1.31, 10.96], [2.63, 2.63, 11.91], [-1.31, 5.25, 12.83], [-3.94, 5.25, 12.83], [0.01, 2.56, 13.76], [-2.64, 6.58, 14.62], [2.56, 3.93, 14.67], [-5.08, 5.25, 15.7], [1.47, 2.41, 16.67], [-1.13, 7.86, 16.25], [-2.43, 5.3, 17.79], [0.45, 3.83, 18.54], [-0.11, 1.16, 18.55], [-0.01, 7.88, 6.53], [2.63, 6.47, 7.27], [-2.62, 4.03, 7.27], [-0.01, 5.25, 8.32], [1.32, 7.88, 9.09], [-1.34, 2.63, 9.11], [2.62, 5.25, 10.09], [0.0, 9.19, 10.97], [0.0, 6.56, 10.96], [2.63, 7.88, 11.91], [3.94, 5.25, 12.83], [1.31, 5.25, 12.83], [0.06, 7.9, 13.74], [2.67, 6.62, 14.73], [-2.56, 3.94, 14.69], [-0.02, 5.13, 15.5], [1.43, 8.24, 16.76], [-1.18, 2.66, 16.61], [2.73, 5.29, 17.23], [-0.77, 8.72, 18.6], [0.2, 6.3, 17.89], [1.85, 7.36, 31.71], [-1.3, 3.15, 31.88], [0.8, 9.46, 29.54], [1.85, 7.36, 29.58], [1.85, 7.36, 27.28], [-0.25, 6.31, 27.28], [0.8, 9.46, 25.01], [1.85, 7.36, 25.01], [1.84, 7.36, 22.77], [0.8, 9.47, 22.69], [0.87, 9.48, 20.44], [1.9, 7.37, 20.58], [-0.25, 1.05, 31.71], [1.85, 2.1, 31.88], [-1.3, 3.16, 29.54], [-0.25, 1.05, 29.58], [-0.25, 1.05, 27.28], [2.9, 5.26, 27.28], [-1.3, 3.15, 25.01], [-0.25, 1.05, 25.01], [-0.24, 1.06, 22.73], [-1.3, 3.15, 22.67], [-1.36, 3.1, 20.41], [-0.25, 1.03, 20.6], [0.8, 4.21, 31.71], [2.9, 5.26, 31.88], [-0.25, 6.31, 29.54], [0.8, 4.2, 29.58], [0.8, 4.21, 27.28], [-1.3, 3.15, 27.28], [-0.25, 6.31, 25.01], [0.8, 4.21, 25.01], [0.79, 4.2, 22.74], [-0.25, 6.3, 22.69], [-0.26, 6.33, 20.42], [0.82, 4.23, 20.57], [-1.3, 8.41, 31.71], [0.8, 9.46, 31.88], [2.9, 5.26, 29.54], [-1.3, 8.41, 29.58], [-1.3, 8.41, 27.28], [1.85, 2.1, 27.28], [2.9, 5.26, 25.01], [-1.3, 8.41, 25.01], [-1.3, 8.41, 22.74], [2.9, 5.25, 22.67], [2.89, 5.26, 20.44], [-1.36, 8.42, 20.57], [-2.35, 5.26, 31.71], [-0.25, 6.31, 31.88], [1.85, 2.1, 29.54], [-2.35, 5.26, 29.58], [-2.35, 5.26, 27.28], [0.8, 9.46, 27.28], [1.85, 2.1, 25.01], [-2.35, 5.26, 25.01], [-2.35, 5.26, 22.73], [1.85, 2.11, 22.65], [1.85, 2.14, 20.38], [-2.37, 5.26, 20.34]], "largest_force_eV_per_A": 0.055}, "run_times": ["structure search with the learned potential PET-MAD and D3 (102 atoms): 204 s on 16 vCPUs (AMD EPYC).", "r²SCAN+rVV10 relaxation of a slab in our DFT code, 6 runs (42 to 102 atoms): 78 to 1,792 s each on 16 vCPUs (AMD EPYC, Intel Xeon).", "r²SCAN+rVV10 single point of a slab in our DFT code, 6 runs (42 to 102 atoms): 72 to 626 s each on 16 vCPUs (AMD EPYC, Intel Xeon).", "r²SCAN+rVV10 relaxation of a slab in our DFT code (60 atoms): 61 s on 16 vCPUs (AMD EPYC).", "r²SCAN+rVV10 single point of a slab in our DFT code (60 atoms): 73 s on 16 vCPUs (Intel Xeon)."]}